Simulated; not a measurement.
{"formula": "Cs2TcCl2F4", "space_group": "C2/m", "property": "magnetic ordering temperature, exchange couplings and magnons", "method": {"name": "r²SCAN+rVV10 fit to collinear orders' energies, with a classical Monte Carlo", "program": "The DFT code and UppASD 6.0.2", "known_error": "On insulators in our tests, it came within a quarter of the measured ordering temperature for 8 of 17, and was mostly too high."}, "notes": ["The couplings are from the energies of collinear orders, with the relaxed crystal held. 18 runs were made, in cells of up to 36 atoms. The k-meshes have 12 to 32 points.", "The magnons are from linear spin-wave theory without anisotropy.", "The Curie–Weiss temperature is much rougher than an ordering temperature, and can have the wrong sign where couplings compete.", "A coupling's neighbours are the number of such pairs that an atom of its first site has, on average.", "With the same couplings, quantum spins S would have mean-field and Curie–Weiss temperatures (S + 1)/S times as large as these classical ones.", "The remaining notes are on the crystal's structure and ground state.", "Without a U, the gap in r²SCAN+rVV10 of a compound with moments on an open d shell can be several times too narrow.", "r²SCAN+rVV10 can choose the wrong magnetic order, or give one to a crystal that really has none."], "values": {"neel_temperature_K": 1.9, "mean_field_temperature_K": 2.9, "curie_weiss_temperature_K": -3.4, "model_keeps_the_order": true, "magnon_bandwidth_meV": 0.6, "fastest_magnon_speed_km_per_s": 0.42, "slowest_magnon_speed_km_per_s": 0.17, "mean_spins_with_what_they_induce_μB": {"Tc": 3.0}, "chief_couplings": [{"pair": "Tc–Tc", "distance_Å": 5.52, "neighbours": 2, "spins": "opposed", "J_meV": -0.06}, {"pair": "Tc–Tc", "distance_Å": 6.38, "neighbours": 4, "spins": "opposed", "J_meV": -0.17}, {"pair": "Tc–Tc", "distance_Å": 6.78, "neighbours": 2, "spins": "parallel", "J_meV": -0.05}, {"pair": "Tc–Tc", "distance_Å": 8.22, "neighbours": 4, "spins": "parallel", "J_meV": 0.0}, {"pair": "Tc–Tc", "distance_Å": 8.66, "neighbours": 4, "spins": "parallel", "J_meV": 0.01}]}, "structure": {"cell": {"a": 10.822, "b": 6.778, "c": 5.522, "beta": 86.47}, "sites": [["Cs", "4i", 0.3517, 0, 0.7518], ["Tc", "2a", 0, 0, 0], ["Cl", "4i", 0.1532, 0, 0.2846], ["F", "8j", 0.0894, 0.2099, 0.8235]], "relaxed_in": "r²SCAN+rVV10", "starting_structure": "a calculated one from the Alexandria database"}, "ground_state": {"method": "r²SCAN+rVV10", "program": "dft", "energy_above_hull_meV_per_atom": 53, "magnetic_order": "antiferromagnetic"}, "notes_on_the_results": {"notes": ["They are fitted to E = −Σ J e·e over pairs of unit vectors, so a positive J favours parallel spins. There are 6 couplings, out to 8.7 Å, which take in those of longer bonds. Of the couplings, 1 is too small to tell from none, and taken as none. The fit misses the energies by 0.00 meV per spin, where those energies span 0.81 meV per spin.", "All of one atom's couplings add up to: Tc +0.74 meV. In such a sum each counts as positive where it favours this order. In the model, parallel spins lie 0.81 meV per spin above this order, with the structure held.", "In the model this order is stable against every small turn, so no spiral, canting or other order lies lower."]}, "run_times": {"this_property": ["r²SCAN+rVV10 single point, 18 runs (spin-polarised): from 6 s (18 atoms, 24 k-points) to 28 s (36 atoms, 18 k-points) on 16 vCPUs (Intel Xeon), summing to 3.6 min.", "UppASD, classical Heisenberg Monte Carlo temperature scan with the model's ground state and spin waves (2 spins and 16 couplings per cell, supercells of some thousands of spins): 22 s on 16 vCPUs (AMD EPYC).", "Together these used 64 vCPU-minutes."]}}